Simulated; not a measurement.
{"formula": "LiPtIO6", "space_group": "P-31c", "property": "electric field gradients and quadrupole couplings", "method": {"name": "r²SCAN", "program": "dft", "known_error": "In our tests on 74 crystals, 83 quadrupole couplings of various elements lay typically 10% from the measured ones, and within 25% four times in five, though small ones can be far off."}, "notes": ["The gradients are for atoms at rest. Vzz is the tensor's principal value of largest size. A coupling is the size of eQVzz/h, for the isotope's tabulated quadrupole moment Q (Stone, IAEA, INDC(NDS)-0833, 2021).", "Spin–orbit coupling is left out, which can move the gradients at and beside Pt and I. In our tests it moved some heavy elements' by next to nothing, and Bi's in Bi₂Se₃ by over half.", "The remaining notes are on the crystal's structure and ground state.", "In our tests on compounds of Rh, Ir, Pd, Pt or Au with oxygen or a halogen, the gap in r²SCAN was typically 30 to 50% narrower than HSE06's, which may itself be too wide."], "values": {"sites": {"Li": {"Vzz_1e21_V_per_m2": -0.024, "asymmetry": 0.0, "isotope": "7Li", "quadrupole_coupling_size_MHz": 0.023, "highest_NQR_line_MHz": 0.012}, "Pt": {"Vzz_1e21_V_per_m2": null}, "I": {"Vzz_1e21_V_per_m2": 8.31, "asymmetry": 0.0, "Vzz_axis": "along c", "isotope": "127I", "quadrupole_coupling_size_MHz": 138, "highest_NQR_line_MHz": 41.5}, "O": {"Vzz_1e21_V_per_m2": -15.9, "asymmetry": 0.62, "isotope": "17O", "quadrupole_coupling_size_MHz": 9.82, "highest_NQR_line_MHz": 2.77}}}, "structure": {"cell": {"a": 5.131, "c": 9.262}, "sites": [["Li", "2b", 0, 0, 0], ["Pt", "2c", "1/3", "2/3", 0.25], ["I", "2d", "2/3", "1/3", 0.25], ["O", "12i", 0.0142, 0.3647, 0.6367]], "relaxed_in": "r²SCAN", "starting_structure": "a calculated one from the Alexandria database"}, "ground_state": {"method": "r²SCAN", "program": "dft", "energy_above_hull_meV_per_atom": 19, "magnetic_order": "none"}, "notes_on_the_results": {"notes": ["In 10²¹ V/m², Vzz comes out as −0.18 (asymmetry 0.00) at Pt. That isn't given as a value, since it's what is left of large parts that cancel, on which our codes have disagreed.", "By Löwdin's projections, I's p orbital along the axis of Vzz holds 0.82 electrons, and the two across it 0.84 each on average. These counts move charge from anions to cations, so they compare only between sites with like neighbours, and to about 0.03 electron. In our tests an imbalance of under 0.2 electron followed the gradient poorly."]}, "run_times": {"this_property": ["r²SCAN single point with electric field gradients (18 atoms, 256 k-points): 24 s on 4 vCPUs (Intel Xeon).", "r²SCAN single point (18 atoms, 256 k-points): 24 s on 4 vCPUs (Intel Xeon).", "Together these used 3.2 vCPU-minutes."]}}